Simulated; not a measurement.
{"formula": "Cu5Au4", "space_group": "P-1", "property": "optical response and colour of a metal", "method": {"name": "r²SCAN", "program": "dft", "known_error": "In our tests on 21 metals, its reflectance near 633 nm missed the measured one by 4 percentage points in the median, but by 19 to 28 in copper, TiN and AuAl₂, and in an earlier test by 38 in VN."}, "notes": ["The spectrum is that of independent particles, without local fields or spin–orbit coupling. The free electrons' damping isn't calculated, but taken as 0.1 eV. The transitions between bands are smeared by 0.1 eV, and their lifetimes, which would smooth peaks and dips, are left out.", "A reflectance is a flat surface's at normal incidence, and the colour is that of its mirror reflection in daylight. They and ε are means over polarisations. The film is free-standing and has that mean ε, and the sunlight is AM1.5G. The sphere is far smaller than the wavelength, and a value for a range is a mean over photon energy.", "r²SCAN puts the filled d bands of Cu and Au too high, so any transitions from them begin too low, in a true metal by some tenths of an eV.", "The lowest plasmon is taken as the first energy at which ε₁ rises through zero with an ε₂ under 2, or under 5 if that zero is sharp."], "caution": "The crystal's structure or ground state is in some doubt; see the notes after the results.", "structure": {"cell": {"a": 4.637, "b": 4.822, "c": 6.069, "alpha": 74.8, "beta": 83.36, "gamma": 81.81}, "sites": [["Cu", "1a", 0, 0, 0], ["Cu", "2i", 0.1106, 0.5605, 0.7874], ["Cu", "2i", 0.225, 0.1014, 0.5596], ["Au", "2i", 0.2995, 0.6663, 0.3511], ["Au", "2i", 0.4386, 0.2204, 0.1186]], "relaxed_in": "r²SCAN", "starting_structure": "a calculated one from the Alexandria database"}, "values": {"unscreened_plasma_energy_of_free_electrons_eV": 7.76, "least_unscreened_plasma_energy_over_polarisations_eV": 7.42, "polarisation_of_plasmon_and_onset": "none, as they are those of the mean ε", "lowest_plasmon_eV": null, "interband_onset_eV": null, "reflectance_percent": {"450 nm": 53, "550 nm": 62, "633 nm": 68, "650 nm": 70}, "permittivity_at_633_nm": {"ε1": -9.2, "ε2": 8.6}, "interband_ε2": {"0.5 eV": 68, "0.75 eV": 20, "1 eV": 7.9, "1.25 eV": 4.0, "1.5 eV": 2.5, "2 eV": 8.1, "3 eV": 7.2, "5 eV": 4.9}, "plasmonic_quality_−ε1/ε2_at_633_nm": 1.1, "colour_CIELAB": {"L*": 83, "a*": 1, "b*": 9, "C*": 9}, "sunlight_absorbed_by_an_opaque_piece_percent": 22, "daylight_through_a_10_nm_film_percent": 40, "width_of_hyperbolic_range_eV": 0.0, "absorption_of_a_small_sphere_in_water_um2_per_um3": {"400 to 700 nm": 29, "700 to 1350 nm": 1.8}, "mean_interband_ε2_from_800_to_2500_nm": 15}, "ground_state": {"method": "r²SCAN", "program": "dft", "energy_above_hull_meV_per_atom": 40, "magnetic_order": "none"}, "notes_on_the_results": {"notes": ["The free electrons' plasma energy is 7.76 eV (8.2 at 21° from b, 7.7 at 48° from a and 7.4 at 43° from c). The mean ε₁ first rises through zero at 6.32 eV, but with an ε₂ of 4.0 that is too damped to count as a plasmon. With such a loss a zero counts only if its width is under a fifth of its energy, and this one's width is more than that energy. The mean ε has no plasmon up to 23 eV.", "Up to 8 eV, the mean ε₂ of the transitions between bands has a local peak of 8.4 at 2.2 eV. It is already over 1 at 0.3 eV, the lowest energy that is looked at, so no onset is given.", "At 633 nm, depending on the polarisation, the reflectance runs from 67 to 69%, a contrast of 3 points by the unrounded values.", "The absorption of a small sphere of it in water has no strong, clear peak between 0.5 and 5 eV, but rises to 88 μm² per μm³ by 5 eV. The sphere's plasmon needs ε₁ near −3.5 and a small ε₂.", "From 5.94 eV to 7.83 eV, ε₁ is negative for one polarisation and positive for another. But to count as hyperbolic it has to be larger in size than ε₂ in both, and no such range is 0.05 eV wide. Within that stretch it comes nearest at 6.30 eV, where ε is −0.22 + 4.0i at 8° from b and 0.23 + 4.1i at 11° from a.", "The remaining notes are on the crystal's structure and ground state.", "Another structure of this formula, one from Alexandria in space group I4/mmm, lies 30 meV per atom below the crystal."]}, "run_times": {"this_property": ["r²SCAN single point with independent-particle optics (9 atoms, 480 k-points, 240-point k-mesh for the optics, 130 bands, k·p interpolation between the k-points): 69 s on 16 vCPUs (AMD EPYC)."]}}